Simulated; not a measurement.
{"formula": "YScNi2Al4", "space_group": "Amm2", "property": "plasma frequency and Fermi velocity", "method": {"name": "r²SCAN", "program": "The DFT code and BoltzTraP2 26.3.1", "known_error": "In our tests on 28 metals, its plasma frequencies missed the measured ones by 13% in the median and were mostly too high, most of all in the magnets Fe and FeSn, at 1.7 and 2.6 times the measured."}, "notes": ["BoltzTraP2 interpolated the bands from 684 irreducible k-points. The sums over the Fermi surface are at 300 K, without spin–orbit coupling. The plasma frequency is Drude's, unscreened. All electrons are taken to have one mean free path λ, which isn't calculated. Correlations that make electrons heavier are left out."], "values": {"plasma_frequency_eV": 3.88, "rms_fermi_velocity_1e5_m_per_s": 4.82, "resistivity_times_mean_free_path_1e-16_ohm_m2": 17.2, "lowest_plasma_frequency_eV": 2.86, "highest_plasma_frequency_eV": 4.75, "resistivity_times_mean_free_path_along_best_axis_1e-16_ohm_m2": 11.8, "resistivity_times_mean_free_path_along_worst_axis_1e-16_ohm_m2": 29.5}, "structure": {"cell": {"a": 6.752, "b": 4.026, "c": 9.842}, "sites": [["Y", "2a", 0, 0, 0], ["Sc", "2b", 0.5, 0, 0.1265], ["Ni", "2a", 0, 0, 0.2783], ["Ni", "2b", 0.5, 0, 0.8533], ["Al", "4c", 0.2023, 0, 0.7154], ["Al", "4c", 0.3074, 0, 0.4082]], "relaxed_in": "r²SCAN", "starting_structure": "a calculated one from the Open Quantum Materials Database"}, "ground_state": {"method": "r²SCAN", "program": "dft", "energy_above_hull_meV_per_atom": 14, "magnetic_order": "none"}, "notes_on_the_results": {"notes": ["The plasma frequency is 4.75 eV along b, 3.79 along c and 2.86 along a, with a root mean square of 3.88. On their own k-mesh, these sums have 0.41 states per eV and atom at the Fermi level.", "The resistivity times λ is 11.8 × 10⁻¹⁶ Ω m² along b, 17.8 along c and 29.5 along a, with a harmonic mean of 17.2."]}, "run_times": {"this_property": ["r²SCAN single point with band energies (8 atoms, 320 k-points, bands at 108 k-points): 20 s on 4 vCPUs (AMD EPYC).", "r²SCAN single point with band energies, 4 runs (8 atoms, 320 k-points): from 10 s (bands at 264 k-points) to 15 s (bands at 320 k-points) on 16 vCPUs (AMD EPYC), summing to 52 s.", "BoltzTraP2, band interpolation and Boltzmann transport, 3 runs (8 atoms, 4 bands): from 5 s (108 irreducible k-points) to 8 s (684 irreducible k-points) on 4 vCPUs (AMD EPYC), summing to 20 s.", "Together these used 17 vCPU-minutes."]}}